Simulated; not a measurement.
{"formula": "HgBeSe2", "space_group": "Pna2_1", "property": "point defect", "of": {"defect": "Al on Be's site"}, "method": {"name": "HSE06 supercell at one k-point, with the atoms held where r²SCAN left them after a search in PBEsol, and corrected for its size", "program": "VASP 6.6.1, with our DFT code for the band gap and the permittivities, and pydefect 0.10.1 for the correction"}, "notes": ["Charges from +1 to −1 were calculated, in a supercell of 48 atoms whose images lie 9.5 Å apart. There, at one mean-value k-point, away from Γ, VASP relaxed eleven defect structures with PBEsol, and then, with r²SCAN, the best at each charge that the defect held. A relaxation stops, often at its first step in the second functional, once it is predicted to gain under 4 meV more in the first or 8 meV in the second, and that gain is counted. One that runs out of steps may have up to 50 meV left. The size correction (after Kumagai and Oba) uses a static permittivity of 13.3 to 14.6 by axis.", "Only the nearest neighbours are listed, so longer bonds may be left out.", "A shallow level's depth isn't the hybrid's own, since the model takes its mass and permittivity from the study in r²SCAN.", "The remaining notes are on the crystal's structure and ground state.", "The gap in r²SCAN is typically 20 to 30% too narrow, by our tests.", "With spin–orbit coupling a gap in r²SCAN is usually too narrow, so it needn't be nearer the real one than the gap without."], "caution": "Some of these results are doubtful; see the notes after them.", "structure": {"cell": {"a": 6.797, "b": 8.027, "c": 6.567}, "sites": [["Hg", "4a", 0.0879, 0.1249, 0], ["Be", "4a", 0.0712, 0.6256, 0.0068], ["Se", "4a", 0.0536, 0.5962, 0.6653], ["Se", "4a", 0.1103, 0.1527, 0.5978]], "relaxed_in": "r²SCAN", "starting_structure": "a calculated one from the Alexandria database"}, "values": {"host_band_gap_eV": 1.92, "stable_charges": [1, 0], "transition_levels": [{"charges": "+1/0", "above_valence_band_eV": 1.91, "below_conduction_band_eV": 0.01, "kind": "shallow donor"}]}, "ground_state": {"method": "r²SCAN", "program": "our DFT code", "energy_above_hull_meV_per_atom": 30, "magnetic_order": "none"}, "notes_on_the_results": {"notes": ["VASP then ran HSE06 on two of the defect's structures and on the perfect cell, with the atoms held. Those are the states that were stable in r²SCAN or might become so, and the hybrid hasn't tested any other charge. The valence-band top is the perfect cell's highest level, moved by r²SCAN's step from its k-point to the true top, and the gap of 1.9 eV is HSE06's by our DFT code. These values leave out spin–orbit coupling, which narrows the ground state's gap by 0.10 eV.", "As the Fermi level rises through the gap, the defect's charge goes from +1 to 0. (+1/0) is shallow: no deeper state of its electron was found, and a hydrogen-like model with a calculated band mass of 0.17 free-electron masses binds it by roughly 0.012 eV. No negative state was found to be stable in the gap.", "Counting from the valence-band top, the study from r²SCAN's energies, in the same gap, has (+1/0) shallow, about 0.012 eV from the conduction-band bottom by a hydrogen-like model.", "At a charge of +1, it has 4 Se at 2.36 Å, where Be had 4 Se at 2.23 to 2.26 Å.", "In HSE06 some of the charge is in a band at a charge of 0, so that state is left out.", "At a charge of −1 the extra electrons spread widely from each of the search's usual starting structures that settled in PBEsol, whose conduction band lies too low. So four distorted starting structures were relaxed again at a k-point where that band lies 0.24 eV higher. The lowest structure that kept those electrons localised was relaxed in r²SCAN at the usual k-point, and kept them there too.", "These further numbers aren't settled. A state at a charge of 0 isn't counted, since some of the charge is in a band. If it is counted, then by HSE06's own states, at +1 and 0, (+1/0) lies 0.67 eV inside the conduction band. The energy of so spread an electron depends on the cell. At its one k-point, the perfect crystal's lowest empty level lies 0.95 eV above the conduction-band bottom, and the electron gains up to 0.12 eV by exchange with itself."], "on_the_method": {"known_error": "Twenty donors' levels were 0.13 eV from measured ones on average, but the eight deeper than 0.1 eV were 0.3 off and the worst 1.2."}}, "run_times": {"this_property": ["Our DFT code, r²SCAN single point (16 atoms, 36 k-points): 16 s on 4 vCPUs (AMD EPYC).", "Our DFT code, HSE06 single point (16 atoms, 54 k-points): 5.3 min on 16 vCPUs (Intel Xeon).", "Our DFT code, r²SCAN single point with band energies (16 atoms, 54 k-points, bands at 4 k-points): 27 s on 4 vCPUs (AMD EPYC).", "Our DFT code, r²SCAN DFPT Γ-point phonons, permittivity and Born charges with their ground state (16 atoms, 72 k-points, further k-points of its own for the field's response): 3.0 min on 16 vCPUs (AMD EPYC).", "pydefect, finite-size charge corrections, 19 runs: 2 to 3 s each on 4 vCPUs (AMD EPYC), summing to 47 s.", "Its runs, timed or not, include those on the perfect crystal, and the semilocal search for the defect's structures."]}}